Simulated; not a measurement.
{"formula": "CsV2SbO8", "space_group": "P2_1/c", "property": "relaxed structure and formation energy", "method": {"name": "r²SCAN", "program": "dft", "known_error": "On oxides and halides in our tests, it missed measured formation enthalpies by 0.07 eV per atom and volumes by 1% on average. Its competing phases and elements may have used any of our builds. Put on one zero, their energies agreed within 0.13 meV per atom in nine of ten, but about one magnetic run in fifty ended in another state."}, "notes": ["The values with spin–orbit coupling rest on a further run, with no atom moved. All the others leave it out.", "The hull is built from a list of measured and predicted phases of these elements, in the same method. Most of those were relaxed by a learned potential and then loosely by DFT, which in a few left the potential's cell as it was.", "In our tests the cohesive energies of 22 transition metals missed by 0.4 eV per atom on average, and a compound carries its elements' errors in proportion.", "A label such as V1 counts that element's sites, in the structure's order.", "The formation energy is relative to bcc Cs, bcc V, rhombohedral Sb and O₂ molecules.", "A real form can lie above another if it is made at high pressure or temperature. DFT can also misrank two forms, as r²SCAN puts rutile above anatase, and hcp Co above bcc.", "In a chromate or an alkali metal's vanadate, the gap in r²SCAN can be too wide, as four were by 15 to 23% in our tests."], "values": {"formation_energy_eV_per_atom": -2.263, "energy_above_hull_meV_per_atom": 8, "cohesive_energy_eV_per_atom": 5.2, "band_gap_eV": 3.28, "gap_is_direct": false, "least_direct_gap_eV": 3.4, "density_g_per_cm3": 4.08, "volume_Å3_per_atom": 16.45, "magnetic_order": "none", "formation_energy_with_spin_orbit_eV_per_atom": -2.26, "band_gap_with_spin_orbit_eV": 3.28, "least_direct_gap_with_spin_orbit_eV": 3.4, "dimensions_of_bonding": 3, "is_polar": false, "nearest_neighbours_Å": {"V–O": 1.6, "Sb–O": 1.97, "Cs–O": 3.05}, "neighbours": {"Cs": "13 O at 3.05 to 3.74 Å [1 more O at 4.10 Å]", "V1 and V2": "4 O at 1.60 to 1.77 Å [VO₄ tetrahedron, uneven bonds, angles 104 to 113°]", "Sb": "6 O (5 at 1.97 and 1 at 1.98 Å) [SbO₆ octahedron, angles 87 to 94°]", "O1": "1 V at 1.60 Å and 3 Cs (1 at 3.20, 1 at 3.48 and 1 at 3.57 Å)", "O2 and O3": "1 V at 1.76 to 1.77 Å, 1 Sb at 1.97 Å (V–O–Sb 132 to 139°) and 2 Cs at 3.30 to 3.63 Å", "O4 and O5": "1 V at 1.72 to 1.73 Å and 1 Sb at 1.97 to 1.98 Å (V–O–Sb 146 to 168°)", "O6": "1 V at 1.76 Å, 1 Sb at 1.97 Å (V–O–Sb 149°) and 1 Cs at 3.48 Å", "O7": "1 V at 1.77 Å, 1 Sb at 1.97 Å (V–O–Sb 129°) and 2 Cs at 3.10 and 3.74 Å", "O8": "1 V at 1.60 Å and 3 Cs (1 at 3.05, 1 at 3.47 and 1 at 3.63 Å)"}, "shortest_distances_of_other_pairs_Å": {"V–Sb": 3.38, "Cs–V": 3.77}, "lowest_mixture_of_other_formulas": [{"formula": "CsV3O8", "space_group": "P2_1/m", "share_of_atoms": 0.6, "formation_energy_eV_per_atom": -2.54, "structure_is_from": "the Materials Project"}, {"formula": "Cs2Sb4O11", "space_group": "C2/m", "share_of_atoms": 0.283, "formation_energy_eV_per_atom": -1.69}, {"formula": "VSbO5", "space_group": "C2/c", "share_of_atoms": 0.117, "formation_energy_eV_per_atom": -1.981, "structure_is_from": "Alexandria"}], "energy_above_that_mixture_meV_per_atom": -29}, "structure": {"cell": {"a": 5.616, "b": 16.49, "c": 10.183, "beta": 123.15}, "sites": [["Cs", "4e", 0.2302, 0.22, 0.4922], ["V", "4e", 0.2999, 0.6089, 0.5441], ["V", "4e", 0.4073, 0.5783, 0.1364], ["Sb", "4e", 0.0164, 0.0465, 0.7578], ["O", "4e", 0.1524, 0.6809, 0.419], ["O", "4e", 0.1848, 0.6144, 0.6742], ["O", "4e", 0.1791, 0.6085, 0.939], ["O", "4e", 0.2118, 0.5144, 0.4568], ["O", "4e", 0.2329, 0.5108, 0.1848], ["O", "4e", 0.2791, 0.0377, 0.3359], ["O", "4e", 0.3284, 0.1263, 0.8531], ["O", "4e", 0.4763, 0.6608, 0.2344]], "relaxed_in": "r²SCAN", "before_relaxation": {"source": "a calculated one from the Materials Project", "space_group": "P2_1/c", "cell": {"a": 5.71, "b": 17.105, "c": 10.339, "beta": 122.94}, "sites": [["Cs", "4e", 0.2332, 0.2179, 0.4956], ["V", "4e", 0.2969, 0.607, 0.5417], ["V", "4e", 0.4048, 0.5748, 0.1357], ["Sb", "4e", 0.0174, 0.0475, 0.7588], ["O", "4e", 0.1578, 0.679, 0.4169], ["O", "4e", 0.1695, 0.615, 0.6668], ["O", "4e", 0.1837, 0.6071, 0.9383], ["O", "4e", 0.2117, 0.5141, 0.455], ["O", "4e", 0.2233, 0.5096, 0.1815], ["O", "4e", 0.2833, 0.033, 0.3335], ["O", "4e", 0.3307, 0.1246, 0.8503], ["O", "4e", 0.4804, 0.6561, 0.236]]}}, "notes_on_the_results": {"notes": ["DFT reaches this structure both by itself and after a learned potential has taken the relaxation's first steps. No distortion of lower symmetry was looked for, except any that an order of spins or orbitals brings, so the crystal may be unstable against one.", "Through its 4 O, each V shares corners with 3 Sb. Through its 6 O, Sb shares corners with 6 V. That count leaves out Cs.", "The crystal lies 8 meV per atom above another structure of this formula, one built by analogy with a form of KV₂SbO₈, in space group C2/m. That structure has a formation energy of −2.271 eV per atom and 17.8 Å³ per atom, and is listed with 12 atoms in its primitive cell. On its own mesh of k-points, that structure's gap is 3.2 eV in r²SCAN.", "The relaxed crystal is itself among the listed phases, one from the Materials Project, and the Materials Project or the COD lists a sample in its space group.", "No moments survive from a start with parallel spins.", "The band gap is indirect, from Γ to the zone-boundary point k = (0.5, 0, 0). The least direct gap lies at the zone-boundary point k = (0.5, 0, 0). Here k is in the reciprocal axes of the conventional cell."]}, "run_times": {"relaxation_and_ground_state": ["The learned potential PET-OMat, first guess at the structure, which DFT may not use (48 atoms): 19 s on 4 vCPUs (Intel Xeon).", "r²SCAN single point, 3 runs (48 atoms): from 19 s (12 k-points, spin-polarised) to 31 s (56 k-points) on 16 vCPUs (Intel Xeon), summing to 71 s.", "r²SCAN single point (48 atoms, 8 k-points): 34 s on 4 vCPUs (Intel Xeon).", "r²SCAN relaxation, 2 runs (48 atoms, 7 steps): 20 s (12 k-points) and 22 s (8 k-points) on 16 vCPUs (Intel Xeon).", "r²SCAN single point with band energies, 2 runs (48 atoms, 12 k-points): 22 s (bands at 21 k-points) and 44 s (bands at 46 k-points) on 16 vCPUs (Intel Xeon).", "r²SCAN+SOC single point with band energies (48 atoms, 8 k-points, bands at 12 k-points): 75 s on 16 vCPUs (Intel Xeon).", "Together these used 71 vCPU-minutes."]}}